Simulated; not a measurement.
{"fragment": "SiBr2Cl2", "formula": "SiBr2Cl2", "face": "tetragonal WSi₂(112)", "about": "Part of a network of reactions for the thermal atomic layer deposition of WSi2 on itself. The slab was cut from the crystal at rev-vdW-DF2's lattice (a = 3.226, c = 7.858 Å), and is 8.4 Å thick, with its lowest 57% of atoms held and Si outermost. In rev-vdW-DF2 it had the lowest surface energy of 19 endings of 9 low-index faces that aren't polar, each in its smallest cell, at chemical potentials midway between those of the film's equilibria with its two neighbouring solids. In rev-vdW-DF2's tests of this slab with Cl, CO and an adatom, a finer k-mesh than the energies' moved an energy of adsorption by up to 0.005 eV (0.3%), a wider cell (where the site was the same) by 0.04 eV (2.4%), and more held layers by 0.09 eV (5.5%), where the percentages are of those energies' mean size. Its outer atoms shift off their symmetric places, in patterns that lie within 0.02 eV a cell of one another. The film is taken to be this form of the crystal, though it may grow in another, or be amorphous.", "method": "Plane-wave PAW DFT. rev-vdW-DF2 made the structures and vibrations, from starts that learned potentials proposed, and r²SCAN+rVV10, optB88-vdW and RPBE are single points on those structures. optB88-vdW is close kin to rev-vdW-DF2, so their agreement shows little, and RPBE has no dispersion, so it binds large fragments too weakly. A star marks what is adsorbed. Each fragment is alone in its cell on a clean face, where a film that grows is crowded and rough. Energies are electronic, with no zero-point energy unless they say so. The slab is W24Si60, with its lowest 48 atoms held, in a cell of 1.24 nm² by 27.5 Å, with a dipole correction. Its k-mesh is 2×2 shifted for structures and 3×3 for energies, which are extrapolated from a Gaussian smearing of 0.2 eV. Each energy had a search for lower electronic states. rev-vdW-DF2's also tested for a magnet, and the other methods have spin only where it found one. Free molecules and solids were relaxed in rev-vdW-DF2 too, in cells and meshes of their own, and each method has one cutoff for them and the slab. Atoms count as bonded within 1.22 times the sum of their covalent radii plus 0.1 Å, and hollows of different stacking aren't told apart. Wavenumbers are with the slab held still, so by the reduced mass the stretch of a bond to one of its atoms is too low, by up to about half where that atom is much the lighter.", "search": "The learned potential PET-MAD relaxed 112 starts, which were made by bringing the free molecule down onto the face, so a form that lies behind a barrier isn't among them. It then tried 96 changes to the lowest. Another learned potential relaxed 144 more starts. DFT relaxed 5 of the proposed structures.", "known_errors": ["Against 9 binding energies of H, O and small molecules on Ru, Rh and Ir, derived from measurements, the mean absolute error was 0.33 eV (29% of the mean size) in rev-vdW-DF2, 0.49 (43%) in r²SCAN+rVV10, 0.33 (29%) in optB88-vdW and 0.29 (25%) in RPBE. In rev-vdW-DF2, all of them were too strong. RPBE's error is mostly that of NH₃ and two alkanes, which it binds too weakly or not at all. In rev-vdW-DF2, 7 differences between them of over 0.2 eV (0.61 on average) were 25% off, and 100% had the right sign. So rev-vdW-DF2 missed our pass mark (0.2 eV and 25%, with differences under 50% off and 85% right in sign). Trends between faces are barely tested. No measured case had a halogen, a precursor or a large ligand, or was on Mo or a compound.", "A random 75 early fragments were searched again, about three times as hard and from another seed. In rev-vdW-DF2 that found a state over 0.1 eV lower (3% of a mean formation energy) in 6 of them, by at most 0.8 eV. The larger ones among them had had about 50 to 65 starts on PET-MAD, where later ones have 112."], "adsorption_energy_eV": {"reaction": "SiBr2Cl2(g) → SiBr2Cl2*", "rev-vdW-DF2": -0.48, "r²SCAN+rVV10": -0.5, "optB88-vdW": -0.6, "RPBE": 0.26, "range": "0.86 eV, 187% of their mean size (0.12 eV without RPBE)", "signs": "differ, but only by RPBE's"}, "formation_energy_eV": {"reaction": "2 HCl(g) + SiH4(g) + 2 HBr(g) → SiBr2Cl2* + 4 H2(g)", "rev-vdW-DF2": -3.55, "r²SCAN+rVV10": -3.71, "optB88-vdW": -3.76, "RPBE": -2.42, "range": "1.34 eV, 40% of their mean size (0.21 eV without RPBE)", "signs": "agree"}, "desorption": {"about": "Whole, by detailed balance with an ideal gas, assuming that every collision sticks with no barrier, on 15 sites a nm². It may react sooner. The adsorbate's atoms vibrate harmonically on a rigid slab, with imaginary modes and those under 50 cm⁻¹ raised to that, which understates the entropy of what is loosely bound.", "°C": [200, 300, 400], "rev-vdW-DF2_zero_point_change_on_adsorbing_eV": 0.02, "free_energy_of_adsorption_at_10_Pa_eV": {"rev-vdW-DF2": [0.82, 1.08, 1.33], "r²SCAN+rVV10": [0.8, 1.06, 1.32], "optB88-vdW": [0.71, 0.96, 1.22]}, "log10_rate_constant_per_s": {"rev-vdW-DF2": [12.4, 13.1, 13.6], "r²SCAN+rVV10": [12.3, 13.0, 13.5], "optB88-vdW": [11.2, 12.1, 12.7], "range": [1.2, 1.0, 0.9]}, "unbound_at_this_structure_or_too_weakly_bound_for_a_rate_in": ["RPBE"]}, "in_rev-vdW-DF2": {"bonded": "no bond to the slab", "bonds_to_the_slab_Å": "none, and the nearest contact is 3.64 Å", "own_bonds_Å": {"Cl1–Si2": 2.04, "Si2–Cl3": 2.05, "Si2–Br4": 2.21, "Si2–Br5": 2.21}, "bader_charge_e": -0.04, "bader_charges_e": {"Cl1": -0.71, "Si2": 2.67, "Cl3": -0.72, "Br4": -0.64, "Br5": -0.64}, "work_function_eV": {"clean": 4.63, "with_it": 4.58}, "largest_move_of_a_slab_atom_Å": 0.03, "wavenumbers_cm-1": "7 14 15 27 29 32 101 111 159 168 169 301 466 536 577", "structure_Å": "Cl1 0.00 0.00 5.82; Si2 0.21 -0.12 3.79; Cl3 1.45 -1.69 3.35; Br4 1.09 1.75 3.03; Br5 -1.77 -0.45 2.86"}, "run_times": ["a search for a fragment's poses with the learned potential PET-MAD (89 atoms): 511 s on 16 vCPUs (Intel Xeon).", "relaxations with a learned potential, and not DFT (89 atoms): 10 s on one shared H100.", "rev-vdW-DF2 relaxation of a slab, 6 runs (84 to 89 atoms): 26 to 467 s each on 16 vCPUs (AMD EPYC, Intel Xeon).", "rev-vdW-DF2 single point on a slab, with a search for lower electronic states, 3 runs (84 to 89 atoms): 15 to 596 s each on 16 vCPUs (AMD EPYC, Intel Xeon).", "r²SCAN+rVV10 single point on a slab, with a search for lower electronic states, 2 runs (84 to 89 atoms): 90 to 160 s each on 16 vCPUs (AMD EPYC, Intel Xeon).", "optB88-vdW single point on a slab, with a search for lower electronic states, 2 runs (84 to 89 atoms): 30 to 44 s each on 16 vCPUs (AMD EPYC).", "RPBE single point on a slab, with a search for lower electronic states, 2 runs (84 to 89 atoms): 37 to 39 s each on 16 vCPUs (AMD EPYC, Intel Xeon).", "rev-vdW-DF2 force constants of an adsorbate by finite differences in the DFT code (89 atoms): 330 s on 16 vCPUs (AMD EPYC)."]}